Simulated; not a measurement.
{"formula": "Ca4PdPt", "space_group": "C2/c", "property": "relaxed structure and formation energy", "method": {"name": "r²SCAN", "program": "our DFT code", "known_error": "On alloys and other crystals with few anions or none in our tests, it missed measured formation enthalpies by 0.05 eV per atom and volumes by 1.5% on average. Its competing phases and elements may have used any of our builds. Put on one zero, their energies agreed within 0.13 meV per atom in nine of ten, but about one magnetic run in fifty ended in another state."}, "notes": ["A learned potential took the relaxation's first steps, and DFT finished it. No distortion of lower symmetry was looked for, except any that an order of spins or orbitals brings, so the crystal may be unstable against one.", "The values with spin–orbit coupling rest on a further run, with no atom moved. All the others leave it out. In our tests on six compounds, our DFT code and VASP differed by 0.01 eV per atom on average in the coupling's effect on the formation energy.", "The hull is built from a list of measured and predicted phases of these elements, in the same method. Most of those were relaxed by a learned potential and then loosely by DFT, which in a few left the potential's cell as it was.", "In our tests the cohesive energies of 22 transition metals missed by 0.4 eV per atom on average, and a compound carries its elements' errors in proportion.", "The states at the Fermi level are averaged over about 0.1 eV.", "A label such as Ca1 counts that element's sites, in the structure's order.", "The formation energy is relative to fcc Ca, fcc Pd (ferromagnetic in r²SCAN, unlike the real metal; the moments lower that metal by about 10 meV per Pd atom) and fcc Pt.", "Our list of phases has no other structure of this formula, so none was compared."], "structure": {"cell": {"a": 8.424, "b": 12.334, "c": 6.743, "beta": 106.42}, "sites": [["Ca", "8f", 0.0957, 0.1816, 0.0324], ["Ca", "8f", 0.1855, 0.4353, 0.4542], ["Pd", "4e", 0, 1.001, 0.25], ["Pt", "4e", 0, 0.6309, 0.25]], "relaxed_in": "r²SCAN", "before_relaxation": {"source": "a calculated one from the Alexandria database", "space_group": "C2/c", "cell": {"a": 8.429, "b": 12.458, "c": 6.73, "beta": 106.24}, "sites": [["Ca", "8f", 0.0969, 0.1814, 0.0349], ["Ca", "8f", 0.1864, 0.4345, 0.4497], ["Pd", "4e", 0, 1, 0.25], ["Pt", "4e", 0, 0.6314, 0.25]]}}, "values": {"formation_energy_eV_per_atom": -0.619, "energy_above_hull_meV_per_atom": 72, "cohesive_energy_eV_per_atom": 3.64, "band_gap_eV": 0.0, "states_at_fermi_level_per_eV_per_atom": 0.43, "unenhanced_sommerfeld_coefficient_mJ_per_K2_per_mol_of_atoms": 1.01, "density_g_per_cm3": 4.56, "volume_Å3_per_atom": 28.0, "magnetic_order": "none", "formation_energy_with_spin_orbit_eV_per_atom": -0.599, "band_gap_with_spin_orbit_eV": 0.0, "states_at_fermi_level_with_spin_orbit_per_eV_per_atom": 0.41, "dimensions_of_bonding": 3, "is_polar": false, "nearest_neighbours_Å": {"Ca–Pd": 2.9, "Ca–Pt": 2.96}, "neighbours": {"Ca1": "2 Pd at 2.90 and 2.91 Å, 2 Pt at 2.96 and 3.36 Å and 6 Ca at 3.23 to 3.73 Å", "Ca2": "2 Pd at 2.94 and 3.41 Å, 2 Pt at 2.97 and 2.99 Å and 7 Ca at 3.53 to 3.73 Å", "Pd": "8 Ca (6 at 2.90 to 2.94 and 2 at 3.41 Å) and 2 Pd at 3.37 Å", "Pt": "8 Ca (6 at 2.96 to 2.99 and 2 at 3.36 Å)"}, "lowest_mixture_of_other_formulas": [{"formula": "Ca7Pt3", "space_group": "Pnma", "share_of_atoms": 0.556, "formation_energy_eV_per_atom": -0.769, "structure_is_by_analogy": true}, {"formula": "Ca3Pd2", "space_group": "R-3", "share_of_atoms": 0.333, "formation_energy_eV_per_atom": -0.621, "structure_is_from": "the Materials Project"}, {"formula": "Ca7Pd3", "space_group": "Pnma", "share_of_atoms": 0.111, "formation_energy_eV_per_atom": -0.503, "structure_is_by_analogy": true}], "energy_above_that_mixture_meV_per_atom": 72}, "notes_on_the_results": {"notes": ["No lower state came from starting with parallel spins."]}, "run_times": {"relaxation_and_ground_state": ["The learned potential PET-MAD, first guess at the structure, which DFT may not use (12 atoms): 10 s on 4 vCPUs (AMD EPYC).", "Our DFT code, r²SCAN single point, 2 runs (12 atoms): 29 s (30 k-points, spin-polarised) and 32 s (96 k-points, light settings) on 4 vCPUs (Intel Xeon).", "Our DFT code, r²SCAN single point, 3 runs (12 atoms): from 7 s (96 k-points, spin-polarised, light settings) to 21 s (270 k-points) on 16 vCPUs, summing to 40 s.", "Our DFT code, r²SCAN relaxation (12 atoms, 135 k-points, 5 steps): 21 s on 16 vCPUs (Intel Xeon).", "Our DFT code, r²SCAN single point with band energies (12 atoms, 150 k-points, bands at 205 k-points): 28 s on 16 vCPUs (Intel Xeon).", "Our DFT code, r²SCAN single point with density of states (12 atoms, 75 k-points, 600-point k-mesh for the density of states): 19 s on 16 vCPUs (AMD EPYC).", "Our DFT code, r²SCAN+SOC single point with density of states (12 atoms, 75 k-points, 600-point k-mesh for the density of states): 69 s on 16 vCPUs (Intel Xeon).", "Together these used 52 vCPU-minutes."]}}